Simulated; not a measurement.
{"formula": "RbGa(SeO4)2", "space_group": "C2/m", "property": "refractive index and optical absorption", "method": {"name": "r²SCAN by independent particles, moved to HSE06's gap, without excitons, local fields, phonons or spin–orbit coupling", "program": "dft", "known_error": "In our tests on 54 crystals with direct gaps over 1.2 eV, it missed the refractive index measured below the gap by 3% on average, while Abbe numbers were about a quarter too high, and absorption near the edge was often only half the measured."}, "notes": ["The remaining notes are on the crystal's structure and ground state.", "The gap in r²SCAN is typically 20 to 30% too narrow, by our tests."], "structure": {"cell": {"a": 8.272, "b": 5.376, "c": 8.318, "beta": 96.36}, "sites": [["Rb", "2a", 0, 0, 0], ["Ga", "2c", 0, 0, 0.5], ["Se", "4i", 0.377, 0, 0.6885], ["O", "4i", 0.2358, 0, 0.5324], ["O", "4i", 0.3159, 0, 0.866], ["O", "8j", -0.0054, 0.252, 0.6731]], "relaxed_in": "r²SCAN", "starting_structure": "a calculated one from the Open Quantum Materials Database"}, "values": {"refractive_index_at_long_wavelengths": 1.67, "electronic_permittivity": 2.8, "refractive_index_at_589_nm": 1.69, "refractive_index_at_589_nm_by_polarisation": {"along a": 1.68, "along b": 1.68, "perpendicular to the ab plane": 1.72}, "birefringence_at_long_wavelengths": 0.033, "birefringence_at_589_nm": 0.033, "abbe_number": 50, "onset_of_direct_absorption_at_1_per_μm_eV": 5.54, "onset_above_band_gap_eV": 0.49, "onset_of_direct_absorption_at_10_per_μm_eV": 6.44, "direct_absorption_at_589_nm_per_μm": 0, "efficiency_of_an_ideal_solar_cell_0.5_μm_thick_by_direct_absorption_percent": 0.0}, "ground_state": {"method": "r²SCAN", "program": "dft", "energy_above_hull_meV_per_atom": 0, "magnetic_order": "none"}, "notes_on_the_results": {"notes": ["Every transition is moved up by 1.30 eV, which makes the least direct gap 5.17 eV, as in HSE06. The band gap in HSE06 is 5.06 eV, and without phonons nothing is absorbed between the two.", "The transition across r²SCAN's least direct gap, at Γ, is forbidden or nearly so: its Kane energy 2|p|²/m is under 0.01 eV. The first transition at that point whose mean Kane energy is 1 eV or more lies 1.10 eV higher.", "Direct absorption that is under 1 per μm, but can still matter in a thick piece, begins at the least direct gap of 5.17 eV.", "Some polarisation reaches 1 per μm at 5.38 eV, and at 6.19 eV all of them do, a spread of 0.81 eV. The first polarisation lies along b and the last at 18° from c, 90° apart.", "Up to 12 eV, the mean ε₂, smoothed by 0.1 eV, has peaks of 2.1 at 7.6 eV, 2.4 at 8.4 eV and 3.3 at 10.1 eV.", "The onsets share the error of HSE06's gap. In our tests on crystals other than halides to which it gave 4 to 6 eV, HSE06 missed 14 measured band gaps by 0.4 eV on average, nearly always too narrow, and 28 edges of absorption by as much, either way."]}, "run_times": {"this_property": ["HSE06 single point with band energies (12 atoms, 30 k-points, bands at 5 k-points): 12 s on 16 vCPUs (Intel Xeon).", "r²SCAN single point with independent-particle optics (12 atoms, 96 k-points, 48-point k-mesh for the optics, 90 bands, k·p interpolation between the k-points): 42 s on 4 vCPUs (Intel Xeon).", "r²SCAN single point with independent-particle optics (12 atoms, 96 k-points, 1 k-point for the optics, 23 empty bands): 19 s on 4 vCPUs (Intel Xeon).", "Together these used 7.3 vCPU-minutes."]}}